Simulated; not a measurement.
{"formula": "Co(O2)F2", "space_group": "P2/c", "property": "band gap", "method": {"name": "HSE06, without phonons or spin–orbit coupling", "program": "dft", "known_error": "In our tests on 44 magnetic insulators of 3d metals, HSE06 missed the measured gap, mostly an edge of absorption, by 0.7 eV on average, and was usually too wide."}, "notes": ["Those differ slightly, which adds to the error of any difference between the runs, and can by itself fail a check.", "The least direct gap is taken within one spin.", "Whether the gap is direct is judged in the zone of the magnetic cell, which is twice as large as the crystal's primitive cell and folds its bands.", "Excitations within a partly filled d shell can absorb light far below this gap.", "The remaining notes are on the crystal's structure and ground state.", "r²SCAN+U+rVV10 can choose the wrong magnetic order, or give one to a crystal that really has none."], "caution": "The crystal's structure or ground state is in some doubt; see the notes after the results.", "structure": {"cell": {"a": 7.969, "b": 3.131, "c": 5.445, "beta": 90.74}, "sites": [["Co", "2e", 0, 0.2495, 0.25], ["O", "4g", 0.4243, 0.1904, 0.2483], ["F", "4g", 0.1196, 0.2508, 0.9191]], "relaxed_in": "r²SCAN+U+rVV10 (U = 2.3 eV on Co)", "starting_structure": "a calculated one from the Alexandria database"}, "values": {"band_gap_eV": 4.38, "gap_type": "indirect", "least_direct_gap_eV": 4.43, "sizes_of_the_largest_moments_within_atomic_spheres_μB": {"Co": 2.66, "O": 0.56}}, "ground_state": {"method": "r²SCAN+U+rVV10", "program": "dft", "energy_above_hull_meV_per_atom": 8, "band_gap_eV": 2.95, "magnetic_order": "ferrimagnetic", "kind_of_order_is_decided_in_this_method": false}, "notes_on_the_results": {"notes": ["Both edges belong to the minority spin.", "The remaining notes are on the crystal's structure and ground state.", "The crystal's relaxation began in space group P-1 with 5 atoms in the primitive cell, and didn't keep that symmetry.", "The crystal holds O₂ or O₃ units that are hardly reduced. They gain from oxygen's fitted energy without having reacted, so it looks more stable than it is.", "The magnetic order is undecided, since the orders that were compared may have ended in different structures or states."]}, "run_times": {"this_property": ["HSE06 single point with band energies (20 atoms, 24 k-points, bands at 8 k-points, spin-polarised): 72 s on 16 vCPUs (Intel Xeon).", "PBEsol+U single point (20 atoms, 12 k-points, spin-polarised): 12 s on 4 vCPUs (Intel Xeon).", "PBEsol+U single point (20 atoms, 12 k-points, spin-polarised): 13 s on 16 vCPUs (Intel Xeon).", "PBEsol+U search for the lowest filling of the orbitals (20 atoms, 12 k-points, spin-polarised, light settings): 78 s on 4 vCPUs (Intel Xeon).", "HSE06 single point with band energies (20 atoms, 24 k-points, bands at 8 k-points, spin-polarised): 7.6 min on 16 vCPUs (Intel Xeon).", "Together these used 2.5 vCPU-hours."]}}